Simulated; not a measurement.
{"formula": "Sc2Mn12GaGe11", "space_group": "P-6m2", "property": "relaxed structure and formation energy", "method": {"name": "r²SCAN", "program": "dft", "known_error": "On magnetic metals in our tests, it missed measured formation enthalpies by 0.08 eV per atom and volumes by 2% on average. Its competing phases and elements may have used any of our builds. Put on one zero, their energies agreed within 0.13 meV per atom in nine of ten, but about one magnetic run in fifty ended in another state."}, "notes": ["A learned potential took the relaxation's first steps, and DFT finished it. No distortion of lower symmetry was looked for, except any that an order of spins or orbitals brings, so the crystal may be unstable against one.", "The hull is built from a list of measured and predicted phases of these elements, in the same method. Most of those were relaxed by a learned potential and then loosely by DFT, which in a few left the potential's cell as it was.", "In our tests the cohesive energies of 22 transition metals missed by 0.4 eV per atom on average, and a compound carries its elements' errors in proportion.", "The states at the Fermi level are averaged over about 0.1 eV.", "A label such as Mn1 counts that element's sites, in the structure's order.", "Our list of phases has no other structure of this formula, so none was compared.", "The relaxed crystal is itself among the listed phases, one from the Materials Project.", "r²SCAN can give a metal moments that are too large, or that the real one lacks, and can choose the wrong order."], "values": {"formation_energy_eV_per_atom": -0.285, "energy_above_hull_meV_per_atom": 10, "cohesive_energy_eV_per_atom": 3.84, "band_gap_eV": 0.0, "states_at_fermi_level_per_eV_per_atom": 0.3, "unenhanced_sommerfeld_coefficient_mJ_per_K2_per_mol_of_atoms": 0.72, "density_g_per_cm3": 7.26, "volume_Å3_per_atom": 14.23, "magnetic_order": "ferrimagnetic", "kind_of_order_is_decided_in_this_method": true, "net_moment_μB_per_formula_unit": 0.53, "dimensions_of_bonding": 3, "is_polar": false, "nearest_neighbours_Å": {"Mn–Ge": 2.5, "Mn–Ga": 2.54, "Ge–Ge": 2.61, "Sc–Ge": 2.75}, "neighbours": {"Sc": "8 Ge (2 at 2.75 and 6 at 2.96 Å) and 12 Mn (6 at 3.26 and 6 at 3.27 Å)", "Mn1": "6 Ge (3 at 2.50, 1 at 2.51 and 2 at 2.66 Å), 4 Mn at 2.56 Å and 2 Sc at 3.27 Å [distorted icosahedron]", "Mn2": "5 Ge (2 at 2.51, 1 at 2.54 and 2 at 2.67 Å), 1 Ga at 2.54 Å, 4 Mn (2 at 2.56 and 2 at 2.57 Å) and 2 Sc at 3.26 Å [distorted icosahedron]", "Ga": "6 Mn at 2.54 Å and 9 Ge (3 at 2.96 and 6 at 3.24 Å)", "Ge1 and Ge3": "6 Mn at 2.50 Å and 3 Ge at 2.96 Å", "Ge2": "6 Mn at 2.54 Å and 3 Ga at 2.96 Å", "Ge4": "1 Ge at 2.64 Å, 6 Mn at 2.67 Å, 1 Sc at 2.75 Å and 3 Ga at 3.24 Å", "Ge5": "1 Ge at 2.61 Å, 6 Mn at 2.66 Å and 1 Sc at 2.75 Å", "Ge6 and Ge7": "6 Mn at 2.50 to 2.51 Å, 3 Ge at 2.96 Å and 3 Sc at 2.96 Å"}, "lowest_mixture_of_other_formulas": [{"formula": "Mn5Ge3", "space_group": "P6_3/mcm", "share_of_atoms": 0.554, "formation_energy_eV_per_atom": -0.193, "structure_is_from": "the Materials Project"}, {"formula": "ScMnGe2", "space_group": "Pbam", "share_of_atoms": 0.308, "formation_energy_eV_per_atom": -0.553, "structure_is_from": "the Materials Project"}, {"formula": "MnGa", "space_group": "P4/mmm", "share_of_atoms": 0.077, "formation_energy_eV_per_atom": -0.236, "structure_is_from": "the Materials Project"}, {"formula": "Ge", "share_of_atoms": 0.061}], "energy_above_that_mixture_meV_per_atom": 10}, "structure": {"cell": {"a": 5.127, "c": 16.253}, "sites": [["Sc", "2g", 0, 0, 0.2505], ["Mn", "6n", 0.5, 0.5, 0.3758], ["Mn", "6n", 0.5005, 0.4995, 0.1269], ["Ga", "1c", "1/3", "2/3", 0], ["Ge", "1d", "1/3", "2/3", 0.5], ["Ge", "1e", "2/3", "1/3", 0], ["Ge", "1f", "2/3", "1/3", 0.5], ["Ge", "2g", 0, 0, 0.0812], ["Ge", "2g", 0, 0, 0.4196], ["Ge", "2h", "1/3", "2/3", 0.2512], ["Ge", "2i", "2/3", "1/3", 0.2515]], "relaxed_in": "r²SCAN", "before_relaxation": {"source": "a calculated one from the Materials Project", "space_group": "P-6m2", "cell": {"a": 5.103, "c": 16.279}, "sites": [["Sc", "2g", 0, 0, 0.2505], ["Mn", "6n", 0.4998, 0.5002, 0.3756], ["Mn", "6n", 0.5007, 0.4993, 0.1267], ["Ga", "1c", "1/3", "2/3", 0], ["Ge", "1d", "1/3", "2/3", 0.5], ["Ge", "1e", "2/3", "1/3", 0], ["Ge", "1f", "2/3", "1/3", 0.5], ["Ge", "2g", 0, 0, 0.0812], ["Ge", "2g", 0, 0, 0.4193], ["Ge", "2h", "1/3", "2/3", 0.2508], ["Ge", "2i", "2/3", "1/3", 0.2512]]}}, "notes_on_the_results": {"notes": ["The formation energy is relative to hcp Sc (ferromagnetic in r²SCAN, unlike the real metal; the moments lower that metal by about 40 meV per Sc atom), antiferromagnetic δ-Mn (lower in r²SCAN than its usual form), α-Ga and diamond Ge."]}, "run_times": {"relaxation_and_ground_state": ["The learned potential PET-OMat, first guess at the structure, which DFT may not use (26 atoms): 15 s on 4 vCPUs (AMD EPYC).", "r²SCAN single point, 2 runs (26 atoms, spin-polarised): 3.2 min (50 k-points) and 4.6 min (192 k-points, light settings) on 4 vCPUs (Intel Xeon 6975P-C).", "r²SCAN single point (26 atoms, 192 k-points, spin-polarised, light settings): 54 s on 16 vCPUs (AMD EPYC).", "r²SCAN single point (26 atoms, 192 k-points, spin-polarised, light settings): 33 min on 32 vCPUs (Intel Xeon).", "r²SCAN relaxation, 2 runs (26 atoms, 192 k-points, spin-polarised): 59 s (5 steps) and 6.3 min (11 steps) on 16 vCPUs (AMD EPYC).", "r²SCAN relaxation (26 atoms, 192 k-points, spin-polarised, 5 steps): 4.8 min on 4 vCPUs (Intel Xeon Platinum 8259CL).", "r²SCAN single point, 20 runs: from 49 s (26 atoms, 192 k-points, light settings) to 11 min (26 atoms, 192 k-points, spin-polarised, light settings) on 4 vCPUs, summing to 68 min.", "r²SCAN single point, 42 runs (spin-polarised): from 20 s to 14 min (both of those: 26 atoms, 192 k-points, light settings) on 16 vCPUs (AMD EPYC), summing to 1.8 h.", "r²SCAN single point (26 atoms, 192 k-points, spin-polarised, light settings): 5 s on one H100 GPU.", "r²SCAN single point, with its SCF unconverged (26 atoms, 192 k-points, spin-polarised, light settings): 10 min on 16 vCPUs (AMD EPYC).", "r²SCAN single point with band energies (26 atoms, 300 k-points, bands at 78 k-points, spin-polarised): 6 s on one H100 GPU.", "Together these used 57 vCPU-hours and 11 s of an H100."]}}